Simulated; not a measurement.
{"formula": "La4RuAg2", "space_group": "C2/m", "property": "plasma frequency and Fermi velocity", "method": {"name": "r²SCAN", "program": "The DFT code and BoltzTraP2 26.3.1", "known_error": "In our tests on 28 metals, its plasma frequencies missed the measured ones by 13% in the median and were mostly too high, most of all in the magnets Fe and FeSn, at 1.7 and 2.6 times the measured."}, "notes": ["BoltzTraP2 interpolated the bands from 2282 irreducible k-points. The sums over the Fermi surface are at 300 K, without spin–orbit coupling. The plasma frequency is Drude's, unscreened. All electrons are taken to have one mean free path λ, which isn't calculated. Correlations that make electrons heavier are left out."], "structure": {"cell": {"a": 14.552, "b": 4.916, "c": 6.08, "beta": 105.56}, "sites": [["La", "4i", 0.1385, 0, 0.7791], ["La", "4i", 0.4152, 0, 0.7396], ["Ru", "2a", 0, 0, 0], ["Ag", "4i", 0.2276, 0, 0.3329]], "relaxed_in": "r²SCAN", "starting_structure": "a calculated one from the Alexandria database"}, "values": {"plasma_frequency_eV": 2.65, "rms_fermi_velocity_1e5_m_per_s": 3.11, "resistivity_times_mean_free_path_1e-16_ohm_m2": 23.4, "lowest_plasma_frequency_eV": 2.47, "highest_plasma_frequency_eV": 2.79, "resistivity_times_mean_free_path_along_best_axis_1e-16_ohm_m2": 21.6, "resistivity_times_mean_free_path_along_worst_axis_1e-16_ohm_m2": 26.6}, "ground_state": {"method": "r²SCAN", "program": "dft", "energy_above_hull_meV_per_atom": 60, "magnetic_order": "none"}, "notes_on_the_results": {"notes": ["The plasma frequency is 2.79 eV along b, 2.67 at 16° from the normal to the bc plane and 2.47 at 16° from c, with a root mean square of 2.65. On their own k-mesh, these sums have 0.83 states per eV and atom at the Fermi level.", "The resistivity times λ is 21.6 × 10⁻¹⁶ Ω m² along b, 22.6 at 14° from [101] and 26.6 at 23° from c, with a harmonic mean of 23.4."]}, "run_times": {"this_property": ["r²SCAN single point with band energies, 7 runs (7 atoms, 243 k-points): from 10 s (bands at 112 k-points) to 55 s (bands at 2,282 k-points) on 16 vCPUs (AMD EPYC), summing to 2.7 min.", "BoltzTraP2, band interpolation and Boltzmann transport, 4 runs (7 atoms, 5 bands): from 3 s (112 irreducible k-points) to 26 s (2,282 irreducible k-points) on 4 vCPUs (AMD EPYC), summing to 38 s.", "Together these used 45 vCPU-minutes."]}}